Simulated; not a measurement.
{"formula": "Ba3Au4In4", "space_group": "Immm", "property": "orbital make-up of the electronic states", "method": {"name": "r²SCAN, with Löwdin's projections of the states", "program": "our DFT code", "known_error": "In our tests on 61 crystals, our DFT code and VASP agreed within 0.05 eV on a centre and 1 point on a share nine times in ten, but another choice of orbitals often changes a share by 10 to 60% of itself, and typically moves a centre by 0.1 eV, or by 0.3 for an early metal's d and 0.7 for a metal's p."}, "notes": ["Our DFT code projects the states on free atoms' orbitals, made orthogonal by Löwdin's method, and our own script averages over energy, so counts and shares are approximate.", "A shell's centre is the mean energy of the middle 80% of its filled states, over all its element's atoms, and its marks are the means around their 10% and 90% points. Its count includes its share of the bonds, so a formally empty shell has one too.", "Energies are from the Fermi level, and states are counted down to −12 eV, or −17 for Ba 5p, In 5s and In 5p. A shell may have gaps between its marks, so its centre is a mean and needn't be a level. Weight in a distant band can pull a mark far out, and the centre too.", "Densities of states are of both spins, and are converged to about 5%, except beside narrow peaks and in dips. Those at the Fermi level are averaged over about 0.1 eV, so beside a steep edge they take in its tail.", "The rest of the states lies in shells that aren't named, such as most elements' outer s, or in no orbital, as between the atoms. Most metals' empty p shells aren't projected on, so their neighbours' counts and shares take in part of that weight.", "The empty d shell of Ba is projected on for the shares, and not for the counts.", "The d shell of Ba is wide enough to take in part of the neighbours' states, so its weight at the Fermi level can be too high.", "These states are calculated without spin–orbit coupling, which would split Au 5d, Ba 5p and In 5p."], "structure": {"cell": {"a": 4.656, "b": 8.087, "c": 16.004}, "sites": [["Ba", "2a", 0, 0, 0], ["Ba", "4j", 0.5, 0, 0.3812], ["Au", "4h", 0, 0.2025, 0.5], ["Au", "4i", 0, 0, 0.2206], ["In", "8l", 0, 0.3076, 0.324]], "relaxed_in": "r²SCAN", "starting_structure": "a calculated one from the Alexandria database"}, "values": {"filled_shells": {"Ba 5p": {"electrons_per_atom": 6.0, "centre_eV": -14.04, "lower_mark_eV": -14.3, "upper_mark_eV": -13.4}, "Au 5d": {"electrons_per_atom": 9.7, "centre_eV": -4.78, "lower_mark_eV": -5.4, "upper_mark_eV": -4.2}, "In 5s": {"electrons_per_atom": 1.4, "centre_eV": -5.38, "lower_mark_eV": -8.0, "upper_mark_eV": -1.5}, "In 5p": {"electrons_per_atom": 2.4, "centre_eV": -2.75, "lower_mark_eV": -7.2, "upper_mark_eV": -0.4}}, "states_at_the_fermi_level_per_eV_per_atom": 0.39, "mean_states_per_eV_per_atom_in_ranges_from_the_fermi_level": {"−1.5 to 0 eV": 0.41, "−0.3 to 0 eV": 0.46, "0 to 0.3 eV": 0.38, "0 to 1.5 eV": 0.52}, "shares_at_the_fermi_level_percent": {"Ba 5d": 37, "In 5p": 37, "In 5s": 5, "Au 5d": 5, "the rest": 17}, "states_at_the_fermi_level_per_eV_per_atom_of_its_element": {"Ba 5d": 0.53, "Au 5d": 0.05, "In 5s": 0.055, "In 5p": 0.39}}, "ground_state": {"method": "r²SCAN", "program": "our DFT code", "energy_above_hull_meV_per_atom": 13, "magnetic_order": "none"}, "notes_on_the_results": {"notes": ["Within 1.5 eV of the Fermi level the density of states, per eV and atom and averaged over about 0.1 eV, is highest (0.72) at +0.65 eV. Within 1.5 eV of the Fermi level it is lowest (0.26) at the lower end of that range."]}, "run_times": {"this_property": ["Our DFT code, r²SCAN single point with density of states, 2 runs (11 atoms, 8×8×8 k-mesh, 15×15×15 k-mesh for the density of states): 90 s to 1.7 min each on 16 vCPUs (AMD EPYC).", "Of these, the runs added for the analysis of the shells (methods run: r²SCAN) used 27 vCPU-minutes.", "Of these, the runs added for the analysis of the Fermi level (methods run: r²SCAN) used 24 vCPU-minutes.", "A calculation may also rest on runs that weren't added for it."]}}